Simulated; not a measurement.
{"formula": "ScZr2Cu4Si4", "space_group": "Immm", "property": "Bader charges", "method": {"name": "r²SCAN, with Bader's analysis of the density", "program": "our DFT code", "known_error": "In our tests on over 100 crystals, our DFT code's and VASP's mean charges of an element differed by 0.01 e in the median, and by about 0.3 e at most, in perchlorates, where our DFT code's match a calculation with all the electrons."}, "notes": ["Sites are numbered by element in the order of the structure's list, and are given only where an element's atoms differ by 0.05 e or more.", "A Bader charge is not an oxidation state: in a salt it's usually smaller, and in an alloy it also counts how the atoms share the space.", "Our own script averages the atoms' charges, and gives any maximum of the density on a bond between two like atoms of a non-metal or metalloid to those atoms.", "Electrons between the atoms, as in an electride, count as an atom's unless the density has a maximum there."], "values": {"mean_charges_e": {"Sc": 1.53, "Zr": 1.56, "Cu": -0.39, "Si": -0.78}, "charges_of_unlike_sites_e": {"Si1": -1.04, "Si2": -0.51}, "mean_basin_volumes_Å3": {"Sc": 11.3, "Zr": 13.8, "Cu": 13.4, "Si": 17.9}}, "structure": {"cell": {"a": 3.937, "b": 6.388, "c": 13.048}, "sites": [["Sc", "2a", 0, 0, 0], ["Zr", "4j", 0.5, 0, 0.3754], ["Cu", "8l", 0, 0.3073, 0.329], ["Si", "4h", 0, 0.1904, 0.5], ["Si", "4i", 0, 0, 0.2155]], "relaxed_in": "r²SCAN", "starting_structure": "a calculated one from the Open Quantum Materials Database"}, "ground_state": {"method": "r²SCAN", "program": "our DFT code", "energy_above_hull_meV_per_atom": 16, "magnetic_order": "none"}, "run_times": {"this_property": ["Our DFT code, r²SCAN single point with Bader charges (11 atoms, 512 k-points): 39 s on 4 vCPUs (AMD EPYC)."]}}